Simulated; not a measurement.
{"formula": "NpIBrF", "space_group": "R3m", "property": "band gap", "method": {"name": "HSE06, without phonons or spin–orbit coupling", "program": "dft", "known_error": "We have no test on such magnets, and in our tests on four magnetic dioxides of actinides HSE06 missed the measured gap by 0.3 eV on average."}, "notes": ["The least direct gap is taken within one spin.", "Spin–orbit coupling, which is left out, splits a partly filled f shell, and may change this gap markedly.", "Coordinates of k are in the reciprocal axes of the conventional cell.", "The remaining notes are on the crystal's structure and ground state.", "A partly filled 5f shell has several states in r²SCAN, and a calculation can end in one that is up to 0.1 eV per atom above the lowest, with another gap and another ranking of the magnetic orders.", "The ground state's moments on neptunium are the spins alone, without the orbital moments that spin–orbit coupling brings. The real moments on neptunium, and their order, may be quite different, or they may vanish.", "r²SCAN puts the filled 5f levels of neptunium too high and the empty ones too low, so the real gap may be much wider than r²SCAN's, as it was by 1.5 to 2 eV in our tests of three dioxides.", "r²SCAN+rVV10 can choose the wrong magnetic order, or give one to a crystal that really has none."], "caution": "The crystal's structure or ground state is in some doubt; see the notes after the results.", "values": {"band_gap_eV": 3.24, "gap_type": "indirect, but nearly direct", "valence_top_at": "Γ", "conduction_bottom_at": "zone-boundary point k = (0, 0, 1.5)", "least_direct_gap_eV": 3.27, "least_direct_gap_at": "zone-boundary point k = (0, 0, 1.5)", "band_gap_with_spin_orbit_eV": null}, "structure": {"cell": {"a": 4.187, "c": 22.161}, "sites": [["Np", "3a", 0, 0, 0], ["I", "3a", 0, 0, 0.4335], ["Br", "3a", 0, 0, 0.2473], ["F", "3a", 0, 0, 0.6672]], "relaxed_in": "r²SCAN+rVV10", "starting_structure": "a calculated one from the Alexandria database"}, "ground_state": {"method": "r²SCAN+rVV10", "program": "dft", "energy_above_hull_meV_per_atom": 0, "band_gap_eV": 1.87, "band_gap_with_spin_orbit_eV": 1.67, "magnetic_order": "ferromagnetic", "kind_of_order_is_decided_in_this_method": false}, "notes_on_the_results": {"notes": ["Both edges belong to the majority spin.", "HSE06 with spin–orbit coupling isn't set up here for magnets. The change that the coupling makes in r²SCAN+rVV10 would leave a gap of 3.04 eV, but what it does to this partly filled shell there needn't hold in HSE06.", "The remaining notes are on the crystal's structure and ground state.", "The magnetic order is undecided, since the lowest states are too close to rank with confidence."]}, "run_times": {"this_property": ["HSE06 single point with band energies, 2 runs (4 atoms, 64 k-points, bands at 4 k-points, spin-polarised): 59 to 74 s each on 16 vCPUs (Intel Xeon).", "PBEsol+U single point, 2 runs (4 atoms, 25 k-points, spin-polarised): 5 to 11 s each on 4 vCPUs (Intel Xeon).", "PBEsol+U search for the lowest filling of the orbitals (4 atoms, 25 k-points, spin-polarised, light settings): 7 s on 4 vCPUs (Intel Xeon).", "Together these used 37 vCPU-minutes."]}}